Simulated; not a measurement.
{"formula": "MnTeS4", "space_group": "P2/m", "property": "magnetic moments under pressure", "method": {"name": "r²SCAN+rVV10, from cells of slightly less and more volume with the shape and atoms relaxed, at 0 K", "program": "our DFT code", "known_error": "In our tests of r²SCAN on three strongly magnetic metals, the net moment's fall with pressure was within 12% of the measured one in two of them, but three times too small in YFe₂, and in 29 crystals whose d ln m/d ln V was 1 or more, another meta-GGA found no magnetic order in half, and typically differed by a factor of two in the rest."}, "notes": ["Its molecules, chains or layers are only weakly bound to one another, so the modulus, and any slope per GPa, is rough.", "The values leave out spin–orbit coupling.", "The remaining notes are on the crystal's structure and ground state.", "r²SCAN+rVV10 can give a metal moments that are too large, or that the real one lacks, and can choose the wrong order."], "caution": "The crystal's structure or ground state is in some doubt; see the notes after the results.", "values": {"log_moment_slope_with_log_volume": 0.28, "hydrostatic_bulk_modulus_GPa": 26.6}, "structure": {"cell": {"a": 6.32, "b": 3.559, "c": 5.664, "beta": 91.52}, "sites": [["Mn", "1a", 0, 0, 0], ["Te", "1e", 0.5, 0.5, 0], ["S", "2m", 0.302, 0, 0.2543], ["S", "2n", 0.1349, 0.5, 0.7674]], "relaxed_in": "r²SCAN+rVV10", "starting_structure": "a calculated one from the Alexandria database"}, "ground_state": {"method": "r²SCAN+rVV10", "program": "our DFT code", "energy_above_hull_meV_per_atom": 88, "magnetic_order": "antiferromagnetic"}, "repeats": [{"of": "a calculation under pressure", "report": ["This is VASP's calculation of the response to pressure, in r²SCAN+rVV10, after the crystal was relaxed again.", "Under pressure: with 2% less and more volume (steps of 0.02 in ln V), and the shape and atoms relaxed, in the same magnetic order, the pressure changes by +0.60 and −0.49 GPa, which is a bulk modulus of 27.1 GPa.", "The integral of the spin density's size, which is 0.63 μB per atom, changes by −0.59% when squeezed and by +0.53% when stretched, so d ln m/d ln V is 0.28.", "To allow for noise, this repeat takes a kink 1.5 times as large as a first run would. It may leave a strained cell's shape less fully relaxed."], "run_times": {"this_calculation": ["The learned potential PET-OMat, finite-difference Hessian to precondition DFT's relaxation, 6 runs (12 atoms): 8 to 9 s each on 4 vCPUs (AMD EPYC), summing to 53 s."]}}], "notes_on_the_results": {"notes": ["With 2% less and more volume (steps of 0.02 in ln V), and the shape and atoms relaxed, in the same magnetic order, the pressure changes by +0.59 and −0.48 GPa, which is a bulk modulus of 26.6 GPa. Each 1% of volume changes a by 0.08%, b by 0.11% and c by 0.81%, and the angles too.", "The integral of the spin density's size, which is 0.62 μB per atom, changes by −0.58% when squeezed and by +0.52% when stretched, so d ln m/d ln V is 0.28.", "The remaining notes are on the crystal's structure and ground state.", "The ground state's bands, in r²SCAN+rVV10, touch or overlap only slightly, and that functional can close a real gap."]}, "run_times": {"this_property": ["Our DFT code, r²SCAN+rVV10 relaxation in a fixed cell, 9 runs (12 atoms, 336 k-points, spin-polarised): from 16 s (1 step) to 44 s (4 steps) on 16 vCPUs (AMD EPYC), summing to 3.8 min."]}}